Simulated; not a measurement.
{"formula": "Ba2CuIrO6", "space_group": "I4/mmm", "property": "electric field gradients and quadrupole couplings", "method": {"name": "r²SCAN+U (U = 3 eV on Cu)", "program": "dft", "known_error": "These runs use the DFT code's usual PAW data, as the ground state did."}, "notes": ["The gradients are for atoms at rest. Vzz is the tensor's principal value of largest size. A coupling is the size of eQVzz/h, for the isotope's tabulated quadrupole moment Q (Stone, IAEA, INDC(NDS)-0833, 2021). A site's number counts its element's sites in the structure's order.", "Spin–orbit coupling is left out, which can move the gradients at and beside Ir. In our tests it moved some heavy elements' by next to nothing, and Bi's in Bi₂Se₃ by over half.", "The gradient at Ir depends on how its open d shell is filled, which spin–orbit coupling, left out here, can change. In our tests on four salts of Fe with nearly degenerate d orbitals, the splittings were mostly 1.6 to 3 times too large.", "The remaining notes are on the crystal's structure and ground state.", "The magnetic orders were compared without spin–orbit coupling, which is strong on Ir, and can change which is lowest.", "r²SCAN+U can choose the wrong magnetic order, or give one to a crystal that really has none.", "Where Cu is beyond divalent, the gap and the moments can be false: r²SCAN with a U gave both to LaCuO₃, whose films are paramagnetic metals (Wang et al., arXiv:2504.07369, 2025)."], "caution": "The crystal's structure or ground state is in some doubt; see the notes after the results.", "values": {"sites": {"Ba": {"Vzz_1e21_V_per_m2": 0.28, "asymmetry": 0.03, "isotope": "137Ba", "quadrupole_coupling_size_MHz": 1.6, "highest_NQR_line_MHz": 0.8}, "Cu": {"Vzz_1e21_V_per_m2": -21.2, "asymmetry": 0.01, "isotope": "63Cu", "quadrupole_coupling_size_MHz": 113, "highest_NQR_line_MHz": 56.5}, "Ir": {"Vzz_1e21_V_per_m2": -15.8, "asymmetry": 0.01, "Vzz_axis": "along c (towards a neighbouring O)", "isotope": "191Ir", "quadrupole_coupling_size_MHz": 312, "highest_NQR_line_MHz": 156}, "O1": {"Vzz_1e21_V_per_m2": 7.99, "asymmetry": 0.03, "isotope": "17O", "quadrupole_coupling_size_MHz": 4.95, "highest_NQR_line_MHz": 1.48}, "O2": {"Vzz_1e21_V_per_m2": 12.0, "asymmetry": 0.04, "isotope": "17O", "quadrupole_coupling_size_MHz": 7.41, "highest_NQR_line_MHz": 2.22}}}, "structure": {"cell": {"a": 5.565, "c": 8.586}, "sites": [["Ba", "4d", 0, 0.5, 0.25], ["Cu", "2a", 0, 0, 0], ["Ir", "2b", 0, 0, 0.5], ["O", "4e", 0, 0, 0.2759], ["O", "8h", 0.2528, 0.2528, 0]], "relaxed_in": "r²SCAN+U (U = 3 eV on Cu)", "starting_structure": "a calculated one from the Alexandria database"}, "ground_state": {"method": "r²SCAN+U", "program": "dft", "energy_above_hull_meV_per_atom": 10, "magnetic_order": "antiferromagnetic"}, "notes_on_the_results": {"notes": ["By Löwdin's projections in the DFT code, Ir's d orbitals hold 6.58 electrons, and dxy + dx²−y² − (dxz + dyz)/2 − dz² is −0.02, with z along the axis of Vzz. These counts move charge from anions to cations, so they compare only between sites with like neighbours, and to about 0.03 electron. A positive imbalance makes Vzz more positive, but uneven p orbitals, which aren't counted, often outweigh it.", "The gradient at Ir is less sure than the known error says.", "The gradients are those of the magnetic state, whose order, uneven filling of the orbitals or slight distortion can give a site a gradient or an asymmetry that the structure's symmetry forbids. Where it makes a site's atoms differ, the largest is given. Vzz runs from +0.21 to +0.28 at Ba. An NQR line leaves out the hyperfine field of that order, which would split it.", "The remaining notes are on the crystal's structure and ground state.", "The electrons with a U may settle in several states, and this is the lowest that a search found in this cell.", "The crystal has moments on Ir, which has no U, and in our tests on such compounds the gap in r²SCAN+U was typically a third of HSE06's."]}, "run_times": {"this_property": ["r²SCAN+U single point with electric field gradients (20 atoms, 500 k-points, spin-polarised): 4.2 min on 16 vCPUs (Intel Xeon).", "r²SCAN+U single point (20 atoms, 500 k-points, spin-polarised): 4.0 min on 16 vCPUs (Intel Xeon).", "Together these used 2.2 vCPU-hours."]}}